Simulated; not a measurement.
{"formula": "BaNiSn3", "space_group": "Pmn2_1", "property": "plasma frequency and Fermi velocity", "method": {"name": "r²SCAN", "program": "The DFT code and BoltzTraP2 26.3.1", "known_error": "In our tests on 28 metals, its plasma frequencies missed the measured ones by 13% in the median and were mostly too high, most of all in the magnets Fe and FeSn, at 1.7 and 2.6 times the measured."}, "notes": ["BoltzTraP2 interpolated the bands from 904 irreducible k-points. The sums over the Fermi surface are at 300 K, without spin–orbit coupling. The plasma frequency is Drude's, unscreened. All electrons are taken to have one mean free path λ, which isn't calculated. Correlations that make electrons heavier are left out.", "The remaining notes are on the crystal's structure and ground state.", "Another structure of this formula, one from the Materials Project in space group I4mm, lies 86 meV per atom below the crystal."], "values": {"plasma_frequency_eV": 1.78, "rms_fermi_velocity_1e5_m_per_s": 3.59, "resistivity_times_mean_free_path_1e-16_ohm_m2": 61.6, "lowest_plasma_frequency_eV": 1.46, "highest_plasma_frequency_eV": 1.93, "resistivity_times_mean_free_path_along_best_axis_1e-16_ohm_m2": 51.4, "resistivity_times_mean_free_path_along_worst_axis_1e-16_ohm_m2": 77.9}, "structure": {"cell": {"a": 6.726, "b": 6.599, "c": 6.138}, "sites": [["Ba", "2a", 0, 0.1262, 0], ["Ni", "2a", 0, 0.5902, 0.2501], ["Sn", "2a", 0, 0.8145, 0.5686], ["Sn", "4b", 0.2441, 0.3592, 0.4538]], "relaxed_in": "r²SCAN", "starting_structure": "a calculated one from the Alexandria database"}, "ground_state": {"method": "r²SCAN", "program": "dft", "energy_above_hull_meV_per_atom": 96, "magnetic_order": "none"}, "notes_on_the_results": {"notes": ["The plasma frequency is 1.93 eV along a, 1.92 along c and 1.46 along b, with a root mean square of 1.78. On their own k-mesh, these sums have 0.26 states per eV and atom at the Fermi level.", "The resistivity times λ is 51.4 × 10⁻¹⁶ Ω m² along c, 60.8 along a and 77.9 along b, with a harmonic mean of 61.6."]}, "run_times": {"this_property": ["r²SCAN single point with band energies, 7 runs (10 atoms, 180 k-points): from 7 s (bands at 54 k-points) to 98 s (bands at 904 k-points) on 16 vCPUs, summing to 5.5 min.", "BoltzTraP2, band interpolation and Boltzmann transport, 4 runs (10 atoms, 6 bands): from 4 s (54 irreducible k-points) to 8 s (904 irreducible k-points) on 4 vCPUs (AMD EPYC), summing to 21 s.", "Together these used 89 vCPU-minutes."]}}